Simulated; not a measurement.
{"formula": "CaAg7F12", "space_group": "Immm", "property": "band gap", "method": {"name": "HSE06, without phonons or spin–orbit coupling", "program": "dft", "known_error": "In our tests HSE06 left no gap in two magnets that are measured to have one of about 1 eV or more."}, "notes": ["The calculation keeps the crystal's symmetry, so it could miss a gap that needs orbitals or charges to order, or atoms to pair.", "The remaining notes are on the crystal's structure and ground state.", "Without a U, r²SCAN can turn an insulating oxide or halide with moments into a metal.", "r²SCAN can give a metal moments that are too large, or that the real one lacks, and can choose the wrong order."], "values": {"band_gap_eV": 0.0, "sizes_of_the_largest_moments_within_atomic_spheres_μB": {"Ag": 0.57, "F": 0.11}}, "structure": {"cell": {"a": 7.724, "b": 8.01, "c": 9.863}, "sites": [["Ag", "2a", 0, 0, 0], ["Ag", "2b", 0, 0.5, 0.5], ["Ag", "2c", 0.5, 0.5, 0], ["Ag", "8k", 0.25, 0.25, 0.25], ["Ca", "2d", 0.5, 0, 0.5], ["F", "8l", 0, 0.3013, 0.162], ["F", "8m", 0.2518, 0, 0.1516], ["F", "8n", 0.2927, 0.3348, 0]], "relaxed_in": "r²SCAN", "starting_structure": "a calculated one from the Alexandria database"}, "ground_state": {"method": "r²SCAN", "program": "dft", "energy_above_hull_meV_per_atom": 63, "band_gap_eV": 0.0, "magnetic_order": "ferromagnetic"}, "notes_on_the_results": {"notes": ["Neither spin has a gap at the Fermi level in HSE06.", "The remaining notes are on the crystal's structure and ground state.", "The crystal's relaxation began in space group Im-3 with 20 atoms in the primitive cell, and didn't keep that symmetry.", "The ground state's Fermi level lies about 0.5 eV below a gap of about 1.1 eV, with 6 holes between them for every 40 atoms."]}, "run_times": {"this_property": ["HSE06 single point with band energies, 2 runs (40 atoms, 18 k-points, bands at 8 k-points, spin-polarised): 1.8 to 2.2 min each on 32 vCPUs (Intel Xeon).", "PBEsol+U single point, 2 runs (40 atoms, 4 k-points, spin-polarised): 24 to 33 s each on 4 vCPUs (Intel Xeon).", "PBEsol+U search for the lowest filling of the orbitals (40 atoms, 4 k-points, spin-polarised, light settings): 9.0 min on 4 vCPUs (Intel Xeon).", "Together these used 2.8 vCPU-hours."]}}